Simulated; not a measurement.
{"formula": "CeEuN2", "space_group": "R-3m", "property": "band gap", "method": {"name": "HSE06, without phonons or spin–orbit coupling", "program": "dft", "known_error": "In our tests HSE06 and r²SCAN disagreed on which magnets are half-metals, as on Co₂MnSi and Co₂FeSi, and we have no test of one spin's gap against measurement."}, "notes": ["HSE06 exaggerates a metal's splitting of the spins, and can make a half-metal of one that really has no such gap, or no moments.", "The calculation keeps the crystal's symmetry, so it could miss a gap that needs orbitals or charges to order, or atoms to pair.", "The remaining notes are on the crystal's structure and ground state.", "r²SCAN leaves the 4f electron of trivalent Ce at the Fermi level, which can make an insulator a metal. A partly filled 4f shell has several states in r²SCAN, and a calculation can end in one that is up to 0.1 eV per atom above the lowest. r²SCAN can make the volume of a compound of divalent Eu 5% too small.", "r²SCAN can choose the wrong magnetic order in a metal."], "caution": "The crystal's structure or ground state is in some doubt; see the notes after the results.", "values": {"band_gap_eV": 0.0, "gap_of_one_spin_eV": 1.89}, "structure": {"cell": {"a": 3.596, "c": 17.54}, "sites": [["Ce", "3a", 0, 0, 0], ["Eu", "3b", 0, 0, 0.5], ["N", "6c", 0, 0, 0.2586]], "relaxed_in": "r²SCAN", "starting_structure": "a calculated one from the Alexandria database"}, "ground_state": {"method": "r²SCAN", "program": "dft", "energy_above_hull_meV_per_atom": 0, "band_gap_eV": 0.0, "magnetic_order": "ferromagnetic"}, "notes_on_the_results": {"notes": ["The bands touch, cross or nearly do, so any gap is under 0.05 eV.", "The band edges aren't followed once the gap has closed, so how far the bands overlap or have crossed is unknown.", "It is a half-metal in HSE06: the minority spin has a gap of 1.89 eV, with the Fermi level about 1.3 eV above the gap's lower edge.", "In r²SCAN it isn't a half-metal.", "The remaining notes are on the crystal's structure and ground state.", "r²SCAN puts europium's filled 4f states too high, which often closes a gap, and then makes its magnetic order unreliable. In that functional the crystal's electrons nearly fill whole bands, so the real one may well be a semiconductor."]}, "run_times": {"this_property": ["HSE06 single point with band energies, 2 runs (4 atoms, 256 k-points, bands at 8 k-points, spin-polarised): 2.6 to 2.7 min each on 16 vCPUs (Intel Xeon).", "PBEsol+U single point, 2 runs (4 atoms, 32 k-points, spin-polarised): 8 to 10 s each on 4 vCPUs (Intel Xeon).", "PBEsol+U search for the lowest filling of the orbitals (4 atoms, 32 k-points, spin-polarised, light settings): 33 s on 4 vCPUs (Intel Xeon).", "Together these used 89 vCPU-minutes."]}}